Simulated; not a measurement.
{"material": "amorphous La₀.₇Be₀.₃O₀.₈₂N₀.₃₅ on GaSb", "family": "amorphous insulators on silicon, germanium and other cubic channels", "design": {"channel": "GaSb", "host": "La", "guest": "Be", "share": 0.3, "nitrogen": 0.3}, "what": "one periodic stack of amorphous La₀.₇Be₀.₃O₀.₈₂N₀.₃₅ and GaSb(001), with two interfaces", "formula": "Be22Ga48La51N29O67Sb40", "method": "A stack is periodic, with two abrupt interfaces on GaSb(001), and has no native oxide, interlayer, hydrogen or fixed charge. Both of the channel's faces end in Ga. The insulator has just enough extra anions to take the electrons of the faces' cut bonds. The insulator was melted and quenched between the faces by the learned potential PET-MAD, with every mass set to 25 u, under restraints that keep the channel whole, its back bonds free of anions, the anions apart and the film unpolarised. Then r²SCAN relaxed it for up to about eight steps at one k-point, with the channel's inner planes held, and lined up the two sides by the potentials at their atoms. The insulator's edges are medians over 6 cells of the glass alone, which PET-MAD quenched and r²SCAN relaxed. They are from PBE0 with 1/ε∞ of exact exchange, in one snapshot of PET-MAD's zero-point and 300 K vibrations. The channel's edges are HSE06's at r²SCAN's lattice, with the valence edge raised as spin–orbit coupling raises r²SCAN's. The code is our DFT code, but for the channel's lattice and spin–orbit shift and the glass's ε∞, which are VASP's.", "check_against_measurements": {"summary": "This method failed its check, against internal photoemission from one group on 12 channels and photoemission from seven groups on silicon. Between channels, a change in the insulator's conduction edge over the channel's valence edge was 0.68 eV off (root mean square), where 0.5 was allowed and predicting no change gives 0.70. A change of insulator was 0.69 eV off for electrons, against 0.64, and 0.87 for holes, against 0.92. Without silica, both were about twice as far off as predicting no change. Against internal photoemission, the conduction edges of insulators other than silica lay 0.5 eV too low on silicon, on average, and 0.5 eV too high on germanium. Barriers for holes were 0.7 eV too high on average, and Al₂O₃'s and HfO₂'s on silicon 0.9 to 2.3 eV too high. Nine of the alloy channels weren't compared, SiGe among them. The channel's gap, which the barrier for electrons subtracts, is unchecked, as are the density, the permittivity and the bonds.", "properties": {}}, "caveats": ["The potential feels no long-range field, and it sets where the ions near the interface end up, and so the interface's dipole. Melting eight pairs again in r²SCAN moved their mean barriers by up to 0.7 eV, and the standard errors leave that out.", "A stack has a gap if r²SCAN gives it over 0.3 eV at its one k-point. The others are averaged in, and the mean is unsound if they are the majority.", "By our own rule, a cell is partly crystallised if its cations' strongest Bragg peak is over half a perfect crystal's. Glassy ones have 0.15 to 0.4 of it, and some lie between.", "The hybrid's gaps of these glasses can miss those of real films by about 2 eV either way. Silica's is 9.9 eV against a measured 8.9 (Afanas'ev and Stesmans, 2000)."], "this_stack": {"electron_barrier_ev": 1.981, "hole_barrier_ev": 0.925, "r2scan_gap_at_one_k_point_ev": 0.017}, "mean_of_all_stacks": {"electron_barrier_ev": 1.613, "hole_barrier_ev": 1.289, "percent_with_a_gap": 60.0}, "partly_crystallised": false, "strongest_bragg_peak_of_the_cations": 0.15, "mean_atom_of_the_channel_faces": {"bonds_to_insulator_anions": 1.812, "bonds_to_insulator_cations": 0.062, "bonds_along_the_face": 0.125, "share_with_under_four_bonds": 0.062}, "largest_force_left_ev_angstrom": 0.142, "quench_ps": 13.8, "structure_from_learned_potential": {"lattice_angstrom": [[12.272, 0.0, 0.0], [0.0, 12.272, 0.0], [0.0, 0.0, 34.941]], "sites_fractional": [["Ga", 0.0374, 0.0468, 0.4449], ["Ga", 0.2276, 0.2497, 0.4321], ["Ga", 0.9786, 0.4597, 0.4404], ["Ga", 0.2956, 0.7856, 0.4451], ["Ga", 0.4801, 0.9969, 0.4348], ["Ga", 0.792, 0.3015, 0.4268], ["Ga", 0.55, 0.548, 0.4541], ["Ga", 0.6901, 0.7039, 0.4434], ["Sb", 0.1174, 0.3807, 0.3895], ["Sb", 0.3701, 0.1314, 0.3911], ["Sb", 0.1301, 0.8811, 0.403], ["Sb", 0.3866, 0.6265, 0.4011], ["Sb", 0.6153, 0.3861, 0.3969], ["Sb", 0.8814, 0.1257, 0.3959], ["Sb", 0.6246, 0.8728, 0.3978], ["Sb", 0.8691, 0.6225, 0.4009], ["Ga", 0.9988, 0.2479, 0.349], ["Ga", 0.2451, 0.9964, 0.3517], ["Ga", 0.998, 0.7492, 0.3562], ["Ga", 0.2566, 0.5091, 0.3528], ["Ga", 0.5035, 0.253, 0.3504], ["Ga", 0.7501, 0.9985, 0.3528], ["Ga", 0.4996, 0.7501, 0.3527], ["Ga", 0.7538, 0.5045, 0.3524], ["Sb", 0.125, 0.125, 0.3073], ["Sb", 0.375, 0.375, 0.3073], ["Sb", 0.125, 0.625, 0.3073], ["Sb", 0.375, 0.875, 0.3073], ["Sb", 0.625, 0.125, 0.3073], ["Sb", 0.875, 0.375, 0.3073], ["Sb", 0.625, 0.625, 0.3073], ["Sb", 0.875, 0.875, 0.3073], ["Ga", 0.0, 0.0, 0.2634], ["Ga", 0.25, 0.25, 0.2634], ["Ga", 0.0, 0.5, 0.2634], ["Ga", 0.25, 0.75, 0.2634], ["Ga", 0.5, 0.0, 0.2634], ["Ga", 0.75, 0.25, 0.2634], ["Ga", 0.5, 0.5, 0.2634], ["Ga", 0.75, 0.75, 0.2634], ["Sb", 0.125, 0.375, 0.2195], ["Sb", 0.375, 0.125, 0.2195], ["Sb", 0.125, 0.875, 0.2195], ["Sb", 0.375, 0.625, 0.2195], ["Sb", 0.625, 0.375, 0.2195], ["Sb", 0.875, 0.125, 0.2195], ["Sb", 0.625, 0.875, 0.2195], ["Sb", 0.875, 0.625, 0.2195], ["Ga", 0.0, 0.25, 0.1756], ["Ga", 0.25, 0.0, 0.1756], ["Ga", 0.0, 0.75, 0.1756], ["Ga", 0.25, 0.5, 0.1756], ["Ga", 0.5, 0.25, 0.1756], ["Ga", 0.75, 0.0, 0.1756], ["Ga", 0.5, 0.75, 0.1756], ["Ga", 0.75, 0.5, 0.1756], ["Sb", 0.125, 0.125, 0.1317], ["Sb", 0.375, 0.375, 0.1317], ["Sb", 0.125, 0.625, 0.1317], ["Sb", 0.375, 0.875, 0.1317], ["Sb", 0.625, 0.125, 0.1317], ["Sb", 0.875, 0.375, 0.1317], ["Sb", 0.625, 0.625, 0.1317], ["Sb", 0.875, 0.875, 0.1317], ["Ga", 0.0033, 0.9967, 0.0869], ["Ga", 0.2555, 0.2449, 0.0875], ["Ga", 0.9965, 0.504, 0.0887], ["Ga", 0.255, 0.7459, 0.0872], ["Ga", 0.4989, 0.0007, 0.0877], ["Ga", 0.7533, 0.2466, 0.0879], ["Ga", 0.5005, 0.4987, 0.0866], ["Ga", 0.7491, 0.7521, 0.0866], ["Sb", 0.1237, 0.3754, 0.0478], ["Sb", 0.382, 0.1249, 0.0387], ["Sb", 0.1399, 0.8776, 0.0435], ["Sb", 0.3733, 0.6178, 0.0386], ["Sb", 0.6342, 0.3749, 0.0439], ["Sb", 0.879, 0.1255, 0.0414], ["Sb", 0.6208, 0.8806, 0.0426], ["Sb", 0.8767, 0.6276, 0.0411], ["Ga", 0.9807, 0.2876, 0.0009], ["Ga", 0.2854, 0.9715, 0.9922], ["Ga", 0.0304, 0.7371, 0.9994], ["Ga", 0.2123, 0.5105, 0.9984], ["Ga", 0.5362, 0.2357, 0.9974], ["Ga", 0.736, 0.0216, 0.996], ["Ga", 0.4719, 0.7759, 0.9967], ["Ga", 0.7802, 0.4645, 0.9964], ["Be", 0.9108, 0.9711, 0.5197], ["Be", 0.0494, 0.4972, 0.841], ["La", 0.8061, 0.9272, 0.8789], ["N", 0.2054, 0.5718, 0.6924], ["N", 0.8095, 0.6311, 0.5712], ["La", 0.7584, 0.731, 0.9629], ["Be", 0.9957, 0.9781, 0.6766], ["La", 0.9982, 0.7134, 0.5657], ["O", 0.1404, 0.1517, 0.4591], ["O", 0.1343, 0.0588, 0.8359], ["O", 0.2201, 0.4288, 0.9534], ["N", 0.3768, 0.1965, 0.6858], ["O", 0.6094, 0.7791, 0.6992], ["Be", 0.0323, 0.5627, 0.5084], ["La", 0.3355, 0.5848, 0.7733], ["O", 0.692, 0.2829, 0.881], ["Be", 0.4282, 0.0737, 0.6913], ["La", 0.1031, 0.2578, 0.6165], ["La", 0.785, 0.232, 0.8127], ["La", 0.3673, 0.9102, 0.768], ["Be", 0.3249, 0.8534, 0.6802], ["N", 0.7932, 0.8989, 0.7518], ["O", 0.4026, 0.5266, 0.6369], ["La", 0.5519, 0.9991, 0.8344], ["O", 0.5541, 0.0568, 0.6823], ["O", 0.0383, 0.4476, 0.6131], ["Be", 0.6448, 0.08, 0.6525], ["O", 0.4955, 0.0808, 0.4798], ["O", 0.1676, 0.8143, 0.5794], ["N", 0.2369, 0.3821, 0.5738], ["La", 0.4567, 0.4623, 0.577], ["N", 0.6321, 0.044, 0.6095], ["O", 0.3609, 0.6248, 0.5614], ["La", 0.1184, 0.3403, 0.7694], ["Be", 0.9254, 0.7905, 0.8289], ["O", 0.8998, 0.3509, 0.8929], ["La", 0.3358, 0.8055, 0.5428], ["O", 0.935, 0.6403, 0.5024], ["O", 0.8129, 0.3758, 0.5509], ["La", 0.9071, 0.2408, 0.6968], ["La", 0.8203, 0.4649, 0.6097], ["N", 0.1006, 0.564, 0.5481], ["O", 0.385, 0.9201, 0.6027], ["O", 0.7542, 0.1186, 0.671], ["La", 0.8092, 0.7609, 0.6943], ["La", 0.0024, 0.0105, 0.9565], ["Be", 0.3009, 0.2771, 0.8538], ["N", 0.4725, 0.0704, 0.8943], ["N", 0.4125, 0.7538, 0.6685], ["Be", 0.4835, 0.7569, 0.7069], ["O", 0.2064, 0.0362, 0.9512], ["La", 0.1453, 0.7307, 0.8355], ["O", 0.1173, 0.6178, 0.9818], ["N", 0.356, 0.073, 0.8105], ["O", 0.6143, 0.2437, 0.7747], ["La", 0.5661, 0.5856, 0.6638], ["O", 0.3081, 0.3907, 0.7548], ["Be", 0.1266, 0.4649, 0.5788], ["La", 0.6865, 0.0584, 0.7372], ["La", 0.5145, 0.5278, 0.9514], ["N", 0.0284, 0.0808, 0.6477], ["Be", 0.3598, 0.2053, 0.64], ["N", 0.0265, 0.8203, 0.954], ["N", 0.9924, 0.7801, 0.7874], ["O", 0.6144, 0.8787, 0.886], ["La", 0.5409, 0.8825, 0.6414], ["O", 0.2666, 0.2336, 0.8949], ["La", 0.2171, 0.1832, 0.5235], ["O", 0.9796, 0.229, 0.8113], ["O", 0.3663, 0.6227, 0.9265], ["La", 0.8124, 0.2303, 0.9293], ["O", 0.2643, 0.7122, 0.4895], ["Be", 0.8668, 0.7474, 0.499], ["O", 0.1443, 0.6271, 0.8967], ["Be", 0.9708, 0.7645, 0.9171], ["O", 0.3896, 0.8989, 0.4633], ["La", 0.892, 0.2274, 0.5209], ["La", 0.8352, 0.019, 0.6171], ["O", 0.322, 0.0211, 0.5268], ["O", 0.7954, 0.3482, 0.6627], ["O", 0.7, 0.5301, 0.9569], ["O", 0.4832, 0.82, 0.8202], ["O", 0.4097, 0.2556, 0.544], ["La", 0.1054, 0.7724, 0.7251], ["Be", 0.7716, 0.9312, 0.7989], ["N", 0.8807, 0.6603, 0.92], ["O", 0.8566, 0.1531, 0.7511], ["O", 0.1064, 0.5195, 0.8016], ["O", 0.2354, 0.759, 0.7744], ["La", 0.2881, 0.0217, 0.8768], ["La", 0.058, 0.2261, 0.8685], ["N", 0.7749, 0.9423, 0.9525], ["N", 0.9739, 0.797, 0.8714], ["O", 0.6165, 0.4505, 0.6156], ["Be", 0.7525, 0.6948, 0.6061], ["O", 0.104, 0.4176, 0.8708], ["O", 0.5354, 0.5108, 0.8815], ["La", 0.5522, 0.9622, 0.9396], ["N", 0.2766, 0.1581, 0.6055], ["La", 0.4624, 0.0786, 0.573], ["La", 0.6926, 0.871, 0.54], ["La", 0.3246, 0.4, 0.6864], ["La", 0.9097, 0.567, 0.7777], ["O", 0.9111, 0.8451, 0.523], ["O", 0.3236, 0.6178, 0.8393], ["N", 0.5349, 0.4672, 0.4993], ["O", 0.7339, 0.6173, 0.7496], ["O", 0.9115, 0.8913, 0.6598], ["N", 0.1249, 0.305, 0.6883], ["N", 0.8833, 0.3748, 0.9742], ["La", 0.6267, 0.7652, 0.7736], ["O", 0.9569, 0.4117, 0.7393], ["La", 0.2738, 0.6621, 0.6358], ["N", 0.737, 0.7402, 0.492], ["Be", 0.2205, 0.1231, 0.8067], ["Be", 0.9205, 0.6683, 0.875], ["O", 0.5651, 0.7215, 0.9577], ["N", 0.8708, 0.3695, 0.4646], ["La", 0.7637, 0.4782, 0.8713], ["O", 0.9277, 0.0926, 0.9026], ["La", 0.7627, 0.5372, 0.5146], ["O", 0.6349, 0.1373, 0.9733], ["Be", 0.326, 0.2822, 0.5858], ["La", 0.04, 0.4944, 0.6824], ["O", 0.9605, 0.6549, 0.7126], ["O", 0.5083, 0.9158, 0.5315], ["La", 0.2239, 0.7526, 0.9381], ["La", 0.5972, 0.3023, 0.6583], ["O", 0.5544, 0.9545, 0.766], ["N", 0.797, 0.8133, 0.8195], ["O", 0.1614, 0.1342, 0.7641], ["La", 0.509, 0.2562, 0.8962], ["N", 0.7464, 0.0399, 0.8229], ["O", 0.2838, 0.828, 0.8794], ["La", 0.1997, 0.9624, 0.6164], ["O", 0.7702, 0.4297, 0.8088], ["La", 0.6378, 0.4483, 0.7594], ["O", 0.7532, 0.6342, 0.6462], ["O", 0.2042, 0.831, 0.6655], ["La", 0.1945, 0.1134, 0.6999], ["La", 0.4569, 0.7222, 0.8725], ["N", 0.5392, 0.4314, 0.7001], ["La", 0.2426, 0.2387, 0.9603], ["O", 0.7003, 0.8124, 0.6046], ["N", 0.3499, 0.9683, 0.7009], ["O", 0.0453, 0.2101, 0.5526], ["O", 0.8309, 0.0289, 0.5481], ["La", 0.0069, 0.5001, 0.9247], ["O", 0.4278, 0.298, 0.6185], ["O", 0.0488, 0.9685, 0.7179], ["O", 0.9641, 0.0454, 0.4902], ["O", 0.4662, 0.3187, 0.9593], ["Be", 0.869, 0.818, 0.7774], ["Be", 0.4856, 0.4589, 0.8422], ["La", 0.2757, 0.4907, 0.8868], ["N", 0.4085, 0.3497, 0.8472], ["La", 0.254, 0.5237, 0.5107], ["La", 0.0009, 0.0385, 0.7803], ["O", 0.0551, 0.2151, 0.9608], ["O", 0.5098, 0.5082, 0.8018], ["O", 0.2236, 0.2534, 0.8206], ["O", 0.0834, 0.4982, 0.4758], ["Be", 0.4265, 0.9826, 0.5009], ["N", 0.3816, 0.8727, 0.9695], ["La", 0.4164, 0.2529, 0.7828], ["N", 0.9352, 0.5608, 0.85], ["O", 0.4552, 0.7162, 0.7468], ["O", 0.2953, 0.3124, 0.4749], ["La", 0.4791, 0.2856, 0.4832]]}, "structure_after_r2scan": {"lattice_angstrom": [[12.272, 0.0, 0.0], [0.0, 12.272, 0.0], [0.0, 0.0, 34.941]], "sites_fractional": [["Ga", 0.036, 0.0429, 0.4438], ["Ga", 0.2234, 0.2485, 0.4319], ["Ga", 0.9784, 0.4628, 0.4393], ["Ga", 0.2942, 0.7826, 0.4446], ["Ga", 0.4753, 0.9964, 0.4345], ["Ga", 0.7937, 0.3032, 0.4257], ["Ga", 0.5415, 0.5492, 0.4558], ["Ga", 0.6838, 0.7037, 0.4457], ["Sb", 0.1168, 0.3808, 0.3883], ["Sb", 0.3681, 0.1326, 0.3903], ["Sb", 0.1293, 0.8785, 0.4026], ["Sb", 0.3847, 0.6261, 0.4001], ["Sb", 0.6159, 0.3871, 0.3966], ["Sb", 0.8799, 0.1241, 0.3956], ["Sb", 0.6222, 0.8727, 0.3982], ["Sb", 0.8668, 0.6258, 0.4007], ["Ga", 0.9973, 0.247, 0.3491], ["Ga", 0.2436, 0.9949, 0.352], ["Ga", 0.998, 0.7485, 0.356], ["Ga", 0.2571, 0.5096, 0.3524], ["Ga", 0.5052, 0.2541, 0.3508], ["Ga", 0.7485, 0.997, 0.3529], ["Ga", 0.4995, 0.7496, 0.3527], ["Ga", 0.7542, 0.5053, 0.3525], ["Sb", 0.125, 0.125, 0.3073], ["Sb", 0.375, 0.375, 0.3073], ["Sb", 0.125, 0.625, 0.3073], ["Sb", 0.375, 0.875, 0.3073], ["Sb", 0.625, 0.125, 0.3073], ["Sb", 0.875, 0.375, 0.3073], ["Sb", 0.625, 0.625, 0.3073], ["Sb", 0.875, 0.875, 0.3073], ["Ga", 0.0, 0.0, 0.2634], ["Ga", 0.25, 0.25, 0.2634], ["Ga", 0.0, 0.5, 0.2634], ["Ga", 0.25, 0.75, 0.2634], ["Ga", 0.5, 0.0, 0.2634], ["Ga", 0.75, 0.25, 0.2634], ["Ga", 0.5, 0.5, 0.2634], ["Ga", 0.75, 0.75, 0.2634], ["Sb", 0.125, 0.375, 0.2195], ["Sb", 0.375, 0.125, 0.2195], ["Sb", 0.125, 0.875, 0.2195], ["Sb", 0.375, 0.625, 0.2195], ["Sb", 0.625, 0.375, 0.2195], ["Sb", 0.875, 0.125, 0.2195], ["Sb", 0.625, 0.875, 0.2195], ["Sb", 0.875, 0.625, 0.2195], ["Ga", 0.0, 0.25, 0.1756], ["Ga", 0.25, 0.0, 0.1756], ["Ga", 0.0, 0.75, 0.1756], ["Ga", 0.25, 0.5, 0.1756], ["Ga", 0.5, 0.25, 0.1756], ["Ga", 0.75, 0.0, 0.1756], ["Ga", 0.5, 0.75, 0.1756], ["Ga", 0.75, 0.5, 0.1756], ["Sb", 0.125, 0.125, 0.1317], ["Sb", 0.375, 0.375, 0.1317], ["Sb", 0.125, 0.625, 0.1317], ["Sb", 0.375, 0.875, 0.1317], ["Sb", 0.625, 0.125, 0.1317], ["Sb", 0.875, 0.375, 0.1317], ["Sb", 0.625, 0.625, 0.1317], ["Sb", 0.875, 0.875, 0.1317], ["Ga", 0.003, 0.9972, 0.087], ["Ga", 0.2559, 0.2446, 0.0877], ["Ga", 0.997, 0.5037, 0.0889], ["Ga", 0.2543, 0.7461, 0.0874], ["Ga", 0.4997, 0.0, 0.0881], ["Ga", 0.7521, 0.2478, 0.0882], ["Ga", 0.5009, 0.4981, 0.0864], ["Ga", 0.7494, 0.7514, 0.0866], ["Sb", 0.1228, 0.3733, 0.0486], ["Sb", 0.3811, 0.1226, 0.0401], ["Sb", 0.1381, 0.8774, 0.0439], ["Sb", 0.3717, 0.617, 0.0397], ["Sb", 0.6345, 0.3749, 0.0437], ["Sb", 0.878, 0.1268, 0.0429], ["Sb", 0.6214, 0.8795, 0.0434], ["Sb", 0.8764, 0.6254, 0.0415], ["Ga", 0.9822, 0.2844, 0.0014], ["Ga", 0.2854, 0.9702, 0.9933], ["Ga", 0.0291, 0.736, 0.9999], ["Ga", 0.2103, 0.509, 0.9994], ["Ga", 0.5339, 0.2328, 0.9987], ["Ga", 0.7366, 0.0215, 0.9973], ["Ga", 0.4727, 0.7733, 0.9986], ["Ga", 0.7824, 0.4645, 0.9962], ["Be", 0.908, 0.9675, 0.5193], ["Be", 0.05, 0.4938, 0.8412], ["La", 0.8079, 0.9254, 0.8791], ["N", 0.2004, 0.5672, 0.6911], ["N", 0.8127, 0.6157, 0.5708], ["La", 0.7591, 0.7303, 0.9619], ["Be", 0.9907, 0.977, 0.6768], ["La", 0.9974, 0.7038, 0.567], ["O", 0.1365, 0.149, 0.4577], ["O", 0.137, 0.0518, 0.8354], ["O", 0.216, 0.4273, 0.9544], ["N", 0.3759, 0.1925, 0.6849], ["O", 0.6108, 0.7743, 0.6987], ["Be", 0.0356, 0.5659, 0.5062], ["La", 0.3385, 0.5813, 0.7748], ["O", 0.6923, 0.2792, 0.8825], ["Be", 0.4287, 0.07, 0.6899], ["La", 0.1011, 0.2576, 0.6153], ["La", 0.7864, 0.2265, 0.8119], ["La", 0.3683, 0.9063, 0.7685], ["Be", 0.321, 0.8545, 0.68], ["N", 0.7941, 0.8924, 0.752], ["O", 0.4048, 0.5271, 0.638], ["La", 0.5528, 0.9959, 0.835], ["O", 0.5533, 0.0521, 0.6802], ["O", 0.0361, 0.4471, 0.6127], ["Be", 0.6437, 0.0711, 0.6501], ["O", 0.49, 0.0783, 0.4795], ["O", 0.1657, 0.809, 0.5788], ["N", 0.2344, 0.3789, 0.5738], ["La", 0.455, 0.4598, 0.578], ["N", 0.632, 0.0301, 0.6072], ["O", 0.3599, 0.6223, 0.5627], ["La", 0.1197, 0.3363, 0.7693], ["Be", 0.9279, 0.7905, 0.829], ["O", 0.9022, 0.3447, 0.8931], ["La", 0.3337, 0.7992, 0.5423], ["O", 0.9367, 0.6422, 0.5017], ["O", 0.809, 0.3635, 0.5493], ["La", 0.9072, 0.234, 0.6966], ["La", 0.8174, 0.4519, 0.6096], ["N", 0.0995, 0.5591, 0.5466], ["O", 0.3795, 0.9151, 0.6024], ["O", 0.751, 0.114, 0.6687], ["La", 0.8102, 0.7551, 0.6934], ["La", 0.0013, 0.0079, 0.9568], ["Be", 0.304, 0.2738, 0.853], ["N", 0.4731, 0.0676, 0.8955], ["N", 0.4083, 0.7553, 0.6705], ["Be", 0.4854, 0.7523, 0.7072], ["O", 0.2094, 0.0346, 0.9519], ["La", 0.1459, 0.7269, 0.8363], ["O", 0.1165, 0.6172, 0.9833], ["N", 0.3584, 0.0682, 0.8107], ["O", 0.6149, 0.2362, 0.7739], ["La", 0.5711, 0.5788, 0.6648], ["O", 0.31, 0.3895, 0.755], ["Be", 0.1253, 0.4622, 0.5779], ["La", 0.6864, 0.0514, 0.7361], ["La", 0.5154, 0.5248, 0.9523], ["N", 0.0169, 0.0868, 0.6493], ["Be", 0.3567, 0.2029, 0.6392], ["N", 0.0264, 0.8179, 0.9544], ["N", 0.9963, 0.7836, 0.7882], ["O", 0.6167, 0.8728, 0.8878], ["La", 0.5395, 0.8728, 0.64], ["O", 0.2708, 0.2357, 0.895], ["La", 0.2145, 0.176, 0.5228], ["O", 0.9805, 0.2224, 0.8113], ["O", 0.3675, 0.6195, 0.9278], ["La", 0.8141, 0.2262, 0.93], ["O", 0.2671, 0.7058, 0.4881], ["Be", 0.8646, 0.7469, 0.5011], ["O", 0.1455, 0.6234, 0.8983], ["Be", 0.9714, 0.7628, 0.9173], ["O", 0.3858, 0.8971, 0.462], ["La", 0.8924, 0.219, 0.519], ["La", 0.8433, 0.0247, 0.6161], ["O", 0.3175, 0.016, 0.5261], ["O", 0.7925, 0.344, 0.6649], ["O", 0.7019, 0.5269, 0.9565], ["O", 0.4827, 0.8176, 0.8211], ["O", 0.4039, 0.2507, 0.5437], ["La", 0.1057, 0.7697, 0.726], ["Be", 0.7735, 0.9263, 0.7989], ["N", 0.8795, 0.6599, 0.9201], ["O", 0.8556, 0.1462, 0.7507], ["O", 0.1052, 0.516, 0.8017], ["O", 0.2374, 0.7551, 0.7747], ["La", 0.2879, 0.0184, 0.8777], ["La", 0.0595, 0.2222, 0.8683], ["N", 0.7792, 0.9471, 0.9534], ["N", 0.9736, 0.794, 0.8718], ["O", 0.6162, 0.4429, 0.6167], ["Be", 0.7498, 0.6796, 0.6048], ["O", 0.1055, 0.4144, 0.8707], ["O", 0.5331, 0.5022, 0.8838], ["La", 0.5519, 0.9594, 0.9405], ["N", 0.2726, 0.1554, 0.6055], ["La", 0.4598, 0.0739, 0.573], ["La", 0.6875, 0.8718, 0.5418], ["La", 0.3265, 0.3995, 0.6869], ["La", 0.909, 0.5612, 0.7782], ["O", 0.9064, 0.8432, 0.5261], ["O", 0.3222, 0.6137, 0.8405], ["N", 0.5145, 0.4664, 0.4991], ["O", 0.7328, 0.6103, 0.7488], ["O", 0.9098, 0.8901, 0.6586], ["N", 0.1255, 0.301, 0.69], ["N", 0.8854, 0.3732, 0.9749], ["La", 0.6294, 0.7589, 0.774], ["O", 0.9571, 0.4079, 0.7402], ["La", 0.2739, 0.6613, 0.6359], ["N", 0.7352, 0.7377, 0.4934], ["Be", 0.2216, 0.1172, 0.8066], ["Be", 0.92, 0.6659, 0.8753], ["O", 0.5653, 0.7181, 0.9599], ["N", 0.8729, 0.3706, 0.4632], ["La", 0.7653, 0.4713, 0.8722], ["O", 0.931, 0.0898, 0.9025], ["La", 0.77, 0.531, 0.5142], ["O", 0.6332, 0.1343, 0.9755], ["Be", 0.3231, 0.2783, 0.585], ["La", 0.0365, 0.4909, 0.6828], ["O", 0.961, 0.652, 0.7135], ["O", 0.5044, 0.9135, 0.5305], ["La", 0.227, 0.7489, 0.9392], ["La", 0.5943, 0.2941, 0.66], ["O", 0.5556, 0.9498, 0.7665], ["N", 0.798, 0.808, 0.8192], ["O", 0.1656, 0.1282, 0.7635], ["La", 0.5086, 0.2544, 0.8968], ["N", 0.7495, 0.0344, 0.8231], ["O", 0.2855, 0.8256, 0.8806], ["La", 0.1965, 0.9589, 0.6146], ["O", 0.7701, 0.4258, 0.8094], ["La", 0.6354, 0.4444, 0.7606], ["O", 0.7604, 0.6249, 0.6457], ["O", 0.2014, 0.8333, 0.6655], ["La", 0.1921, 0.1117, 0.6987], ["La", 0.459, 0.7183, 0.8727], ["N", 0.5374, 0.4259, 0.7011], ["La", 0.2447, 0.237, 0.9601], ["O", 0.6823, 0.7869, 0.6018], ["N", 0.3494, 0.9682, 0.7011], ["O", 0.0439, 0.2003, 0.5523], ["O", 0.8297, 0.0337, 0.546], ["La", 0.0084, 0.4973, 0.9249], ["O", 0.424, 0.2942, 0.6179], ["O", 0.0462, 0.9659, 0.7174], ["O", 0.964, 0.036, 0.4888], ["O", 0.4611, 0.3136, 0.9606], ["Be", 0.8716, 0.8153, 0.7776], ["Be", 0.4887, 0.4563, 0.843], ["La", 0.2774, 0.4863, 0.8875], ["N", 0.4129, 0.3447, 0.8456], ["La", 0.2555, 0.5156, 0.5098], ["La", 0.0012, 0.0332, 0.7803], ["O", 0.0559, 0.2112, 0.9618], ["O", 0.516, 0.5162, 0.8047], ["O", 0.2247, 0.2466, 0.8209], ["O", 0.0853, 0.5032, 0.473], ["Be", 0.4223, 0.9791, 0.5006], ["N", 0.3821, 0.87, 0.9717], ["La", 0.4162, 0.2452, 0.7817], ["N", 0.9372, 0.5572, 0.8515], ["O", 0.4586, 0.7095, 0.7468], ["O", 0.2881, 0.3122, 0.4748], ["La", 0.4718, 0.2825, 0.4835]]}, "definitions": "The barrier for holes is the channel's valence edge less the insulator's, and that for electrons is the insulator's conduction edge less the channel's. By our own rule, the glass's valence edge passes over one filled level for every 20 anions, which in oxides usually puts it 0.2 to 0.7 eV under the highest, and with nitrogen can put it further. Its conduction edge passes over up to as many empty levels that are spread over fewer than ten atoms.", "run_times": ["r²SCAN and HSE06 on the channel's crystal in our DFT code (8 atoms): 64 s on 16 vCPUs (AMD EPYC).", "melt, quench and vibrations of the glass with PET-MAD, 6 runs (102 atoms): 1,011 to 2,398 s each on 4 vCPUs (AMD EPYC, Intel Xeon).", "r²SCAN relaxation of the glass in our DFT code, 6 runs (102 atoms): 305 to 897 s each on 16 vCPUs (Intel Xeon).", "levels of the glass in our DFT code, once with HSE06 and twice with dielectric-dependent PBE0, 6 runs (102 atoms): 375 to 579 s each on 16 vCPUs (Intel Xeon).", "melt and quench of the insulator on the channel with PET-MAD, 10 runs (257 atoms): 570 to 1,571 s each on 16 vCPUs (AMD EPYC).", "r²SCAN relaxation of the stack in our DFT code, 10 runs (257 atoms): 537 to 1,566 s each on 16 vCPUs (AMD EPYC, Intel Xeon)."]}